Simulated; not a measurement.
{"formula": "NaMnCl3", "space_group": "R-3", "property": "relaxed structure and formation energy", "method": {"name": "r²SCAN+U (U = 1.7 eV on Mn)", "program": "dft", "known_error": "On oxides and halides with a U in our tests, it missed measured formation enthalpies by 0.03 eV per atom and volumes by 1% on average. Its competing phases and elements may have used any of our builds. Put on one zero, their energies agreed within 0.13 meV per atom in nine of ten, but about one magnetic run in fifty ended in another state."}, "notes": ["A learned potential took the relaxation's first steps, and DFT finished it. No distortion of lower symmetry was looked for, except any that an order of spins or orbitals brings, so the crystal may be unstable against one.", "The hull is built from a list of measured and predicted phases of these elements, in the same method. Most of those were relaxed by a learned potential and then loosely by DFT, which in a few left the potential's cell as it was.", "The energies of the metals with a U, and of O₂, F₂ and Cl₂, each have a shift that is fitted to measured formation enthalpies.", "The formation energy is relative to bcc Na, Mn's fitted energy and Cl₂'s fitted energy.", "Its gap is called direct or indirect in the zone of the magnetic cell, which is twice as large as the crystal's primitive cell and folds its bands.", "In our tests on five chlorides and bromides, the gap in r²SCAN with a U was up to 1.5 eV too narrow.", "r²SCAN+U can choose the wrong magnetic order, or give one to a crystal that really has none."], "caution": "Some of these results are doubtful; see the notes after them.", "structure": {"cell": {"a": 6.601, "c": 18.607}, "sites": [["Na", "6c", 0, 0, 0.1471], ["Mn", "6c", 0, 0, 0.3405], ["Cl", "18f", 0.0111, 0.3707, 0.9222]], "relaxed_in": "r²SCAN+U (U = 1.7 eV on Mn)", "before_relaxation": {"source": "a measured one from the Crystallography Open Database", "space_group": "R-3", "cell": {"a": 6.591, "c": 18.627}, "sites": [["Na", "6c", 0, 0, 0.1449], ["Mn", "6c", 0, 0, 0.3407], ["Cl", "18f", 0.0105, 0.3713, 0.9223]]}}, "values": {"formation_energy_eV_per_atom": -1.817, "energy_above_hull_meV_per_atom": 5, "band_gap_eV": 4.55, "gap_is_direct": false, "least_direct_gap_eV": 4.56, "density_g_per_cm3": 2.61, "volume_Å3_per_atom": 23.41, "magnetic_order": "antiferromagnetic", "kind_of_order_is_decided_in_this_method": false, "net_moment_μB_per_formula_unit": 0.0, "dimensions_of_bonding": 3, "is_polar": false, "nearest_neighbours_Å": {"Mn–Cl": 2.53, "Na–Cl": 2.73}, "neighbours": {"Na": "6 Cl (3 at 2.73 and 3 at 2.87 Å) [NaCl₆ octahedron, angles 76 to 100°]", "Mn": "6 Cl (3 at 2.53 and 3 at 2.59 Å) [MnCl₆ octahedron, angles 83 to 95°]", "Cl": "2 Mn at 2.53 and 2.59 Å and 2 Na at 2.73 and 2.87 Å"}, "shortest_distances_of_other_pairs_Å": {"Na–Mn": 3.6, "Mn–Mn": 3.82, "Na–Na": 3.88}, "lowest_mixture_of_other_formulas": [{"formula": "Na2MnCl4", "space_group": "Cmmm", "share_of_atoms": 0.7, "formation_energy_eV_per_atom": -1.901, "structure_is_from": "Alexandria"}, {"formula": "MnCl2", "space_group": "R-3m", "share_of_atoms": 0.3, "formation_energy_eV_per_atom": -1.637, "structure_is_from": "the Materials Project"}], "energy_above_that_mixture_meV_per_atom": 5}, "measured": ["Measured at an unlisted temperature: a = 6.591 Å and c = 18.627 Å (Acta Crystallographica B 29, 1224, 1973; COD 2107213). The relaxed volume is 0.2% larger. In the measured cell, the relaxed fractional coordinates put every atom within 0.05 Å of its measured place.", "The measured magnetic order is antiferromagnetic, by magnetic susceptibility and heat capacity, at low temperature (Devlin and Cava, Solid State Communications, 2022).", "The measured Néel temperature is 6.3 K, by magnetic susceptibility (Devlin and Cava, Solid State Communications, 2022).", "A real order can be non-collinear, or repeat over a longer distance than any of the few arrangements that are calculated.", "Measured: density 2.62 g/cm³ (ilmenite type, 293 K, immersion in toluene).", "Measured: formation enthalpy -214.5 kcal/mol (298 K, solution calorimetry).", "Measured: volume 23.36 Å³/atom (diffraction)."], "notes_on_the_results": {"notes": ["Through its 6 Cl, Na shares a face with 1 Mn, edges with 3 Na, and corners with 9 Mn. Through its 6 Cl, Mn shares a face with 1 Na, edges with 3 Mn, and corners with 9 Na.", "The Na₂MnCl₄ in the mixture lies 8 meV per atom below a measured form, which is in space group Pbam (COD 2106200).", "Another structure of this formula, one built by analogy with a form of KMnCl₃, in space group Pnma, lies 22 meV per atom above the crystal.", "The relaxed crystal is itself among the listed phases, one from the Materials Project, and the Materials Project or the COD lists a sample in its space group.", "The magnetic order is undecided, since the lowest states are too close to rank with confidence.", "Occupations of the d shells' natural orbitals, out of 1 for each spin, with U = 1.7 eV on Mn: Mn, majority 1.00 × 5 and minority 0.09 × 2, 0.02 × 3."]}, "run_times": {"relaxation_and_ground_state": ["r²SCAN+U single point, 6 runs (spin-polarised): from 7 s (20 atoms, 25 k-points, light settings) to 10 s (10 atoms, 50 k-points) on 4 vCPUs (AMD EPYC), summing to 48 s.", "r²SCAN+U single point, 6 runs (spin-polarised): from 7 s to 11 s (both of those: 20 atoms, 32 k-points, light settings) on 16 vCPUs (AMD EPYC), summing to 49 s.", "r²SCAN+U relaxation (10 atoms, 50 k-points, spin-polarised, 5 steps): 7 s on 16 vCPUs (AMD EPYC).", "r²SCAN+U single point with band energies, 3 runs (20 atoms, 98 k-points, spin-polarised): from 17 s (bands at 30 k-points) to 22 s (bands at 52 k-points) on 16 vCPUs (AMD EPYC), summing to 59 s.", "Together these used 34 vCPU-minutes."]}}